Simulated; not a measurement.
{"material": "MoSSe on WS₂", "family": "stacked monolayers of transition-metal dichalcogenides", "design": {"first": "WS2", "second": "MoSSe"}, "what": "The band offsets of one monolayer on another. The barrier for an electron is the second sheet's conduction edge less the first's, and for a hole the first's valence edge less the second's. Where a sheet's two faces are of different elements, the one named last faces the other sheet. A polar sheet's free structure may be given either way up. No sheet's stability was tested. Structures are Cartesian, in Å.", "method": "Each free sheet is relaxed in r²SCAN+rVV10 within its structure type, after a rough relaxation in PBEsol. Its band edges against the vacuum are HSE06's, with r²SCAN's shift by spin–orbit coupling. A slightly strained common cell, relaxed in r²SCAN+rVV10, adds the dipole that joining makes. It stands for a twisted or incommensurate stack, on which the spacing and binding depend. The sheets' mixing of states and screening of each other are left out, as are excitons, and an alloy is one ordered cell. All is in VASP, without spin polarisation.", "check_against_measurements": {"summary": "Five measured barriers for electrons, all between dichalcogenides of Mo, W or Pt, were missed by 0.07 eV on average, and the difference between two that share a sheet by 0.13 eV, against 0.29 for predicting no change. Three are differences of excitons' energies that neglect their binding, so are probably too small (Baranowski 2017, Catanzaro 2023, Zhao 2024), one is converted from a valence offset (Li 2021, with Goryca 2019's gaps), and the only one from tunnelling spectra was missed by 0.26 eV (Zhang 2025). No polar sheet, no sheet of Zr, Hf or Pd, and no gap or binding energy was checked.", "properties": {"barrier for electrons": {"bar": "missed, with only five measured junctions and four independent changes, where it asks for six of each (their error in a change was 0.13 eV, against 0.29 for predicting none)", "least_change_taken_as_resolved": "0.3 eV"}}, "failed": {"barrier for holes": "an error in a change of 1.12 eV, against a bar of 0.35 and 1.07 for predicting no change, mostly through three doubtful measurements among nine"}}, "caution": "Some of these results are doubtful; see the notes after them.", "first": {"name": "WS2", "formula": "WS2", "structure_type": "trigonal prisms, like MoS₂", "edges_against_the_facing_vacuum_eV": {"r2SCAN": {"valence": -5.894, "conduction": -3.929}, "HSE06": {"valence": -6.093, "conduction": -3.777}, "HSE06_with_spin_orbit_shift": {"valence": -5.878, "conduction": -3.834}}, "edges_in_this_cell's_zone": ["K", "K"], "gap_eV": 2.044, "least_direct_gap_eV": 2.044, "vacuum_rise_from_far_to_facing_side_eV": -0.0, "before_relaxing": {"symbols": ["S", "W", "S"], "cell": [[3.1702, 0.0, 0.0], [-1.5851, 2.745474, 0.0], [0.0, 0.0, 17.166287]], "positions": [[0.0, 1.830316, 7.0], [0.0, 0.0, 8.583144], [0.0, 1.830316, 10.166287]]}, "relaxed": {"symbols": ["S", "W", "S"], "cell": [[3.173337, 0.0, 0.0], [-1.586668, 2.74819, 0.0], [0.0, 0.0, 17.126216]], "positions": [[-0.0, 1.832127, 7.0], [-0.0, 0.0, 8.563108], [-0.0, 1.832127, 10.126216]]}}, "second": {"name": "MoSSe", "formula": "MoSeS", "structure_type": "trigonal prisms, like MoS₂", "edges_against_the_facing_vacuum_eV": {"r2SCAN": {"valence": -5.475, "conduction": -3.816}, "HSE06": {"valence": -5.696, "conduction": -3.662}, "HSE06_with_spin_orbit_shift": {"valence": -5.606, "conduction": -3.668}}, "edges_in_this_cell's_zone": ["K", "K"], "gap_eV": 1.938, "least_direct_gap_eV": 1.938, "vacuum_rise_from_far_to_facing_side_eV": -0.748, "before_relaxing": {"symbols": ["S", "Mo", "Se"], "cell": [[3.1571, 0.0, 0.0], [-1.57855, 2.734129, 0.0], [0.0, 0.0, 17.374148]], "positions": [[-0.0, 1.822753, 7.0], [0.0, 0.0, 8.576602], [-0.0, 1.822753, 10.374148]]}, "relaxed": {"symbols": ["S", "Mo", "Se"], "cell": [[3.239897, 0.0, 0.0], [-1.619949, 2.805833, 0.0], [0.0, 0.0, 17.215508]], "positions": [[-0.0, 1.870555, 7.0], [-0.0, 0.0, 8.522285], [-0.0, 1.870555, 10.215508]]}}, "alignment": "type II, with electrons in WS₂ and holes in MoSSe, 1.80 eV apart", "barriers_from_first_into_second_eV": {"electron": 0.137, "hole": -0.243}, "stack": {"principal_strains": [[0.0105, 0.0105], [-0.0102, -0.0102]], "spacing_A": 3.516, "rigid_binding_meV_per_A2": 17.79, "rise_of_second_sheet_by_the_dipole_eV": -0.029, "before_relaxing": {"symbols": ["S", "W", "S", "S", "W", "S", "S", "W", "S", "S", "W", "S", "S", "W", "S", "S", "W", "S", "S", "W", "S", "S", "Mo", "Se", "S", "Mo", "Se", "S", "Mo", "Se", "S", "Mo", "Se", "S", "Mo", "Se", "S", "Mo", "Se", "S", "Mo", "Se"], "cell": [[8.484367, 0.0, 0.0], [4.242184, 7.347678, 0.0], [0.0, 0.0, 23.680724]], "positions": [[8.484368, 4.898452, 7.0], [7.272315, 6.29801, 8.563108], [8.484368, 4.898452, 10.126216], [3.030132, 3.848784, 7.0], [10.302446, 5.248342, 8.563108], [3.030132, 3.848784, 10.126216], [6.060263, 2.799116, 7.0], [4.84821, 4.198673, 8.563108], [6.060263, 2.799116, 10.126216], [9.090394, 1.749447, 7.0], [7.878341, 3.149005, 8.563108], [9.090394, 1.749447, 10.126216], [3.636158, 0.699779, 7.0], [2.424105, 2.099337, 8.563108], [3.636158, 0.699779, 10.126216], [10.908473, 6.997789, 7.0], [5.454236, 1.049668, 8.563108], [10.908473, 6.997789, 10.126216], [5.454237, 5.948121, 7.0], [0.0, 0.0, 8.563108], [5.454237, 5.948121, 10.126216], [8.794367, 5.068453, 16.680724], [10.00642, 6.46801, 15.158439], [8.794367, 5.068453, 13.465216], [8.188341, 1.919448, 16.680724], [9.400393, 3.319005, 15.158439], [8.188341, 1.919448, 13.465216], [5.764236, 4.018784, 16.680724], [6.976289, 5.418342, 15.158439], [5.764236, 4.018784, 13.465216], [5.15821, 0.869779, 16.680724], [6.370262, 2.269337, 15.158439], [5.15821, 0.869779, 13.465216], [2.734105, 2.969116, 16.680724], [3.946158, 4.368673, 15.158439], [2.734105, 2.969116, 13.465216], [6.370262, 7.16779, 16.680724], [3.340131, 1.219668, 15.158439], [6.370262, 7.16779, 13.465216], [11.824498, 6.118121, 16.680724], [0.31, 0.17, 15.158439], [11.824498, 6.118121, 13.465216]]}, "relaxed": {"symbols": ["S", "W", "S", "S", "W", "S", "S", "W", "S", "S", "W", "S", "S", "W", "S", "S", "W", "S", "S", "W", "S", "S", "Mo", "Se", "S", "Mo", "Se", "S", "Mo", "Se", "S", "Mo", "Se", "S", "Mo", "Se", "S", "Mo", "Se", "S", "Mo", "Se"], "cell": [[8.484367, 0.0, 0.0], [4.242184, 7.347678, 0.0], [0.0, 0.0, 23.859904]], "positions": [[8.484438, 4.898475, 7.0], [7.271834, 6.298688, 8.55277], [8.482387, 4.897285, 10.098317], [3.030815, 3.848351, 7.000619], [10.302644, 5.24858, 8.552272], [3.032096, 3.850755, 10.103892], [6.059665, 2.799005, 7.000833], [4.848984, 4.198499, 8.552823], [6.059845, 2.795981, 10.10655], [9.090124, 1.748696, 7.000492], [7.878052, 3.148214, 8.552103], [9.093512, 1.748691, 10.103557], [3.636296, 0.70057, 7.000917], [2.424884, 2.099909, 8.552418], [3.63608, 0.701643, 10.107388], [10.909432, 6.997713, 7.000713], [5.453817, 1.04952, 8.552244], [10.90695, 6.999851, 10.105867], [5.453869, 5.948857, 7.000793], [0.000291, -0.000414, 8.552913], [5.452953, 5.94745, 10.106897], [8.793232, 5.068064, 16.859713], [10.007413, 6.468564, 15.326844], [8.795862, 5.069507, 13.625169], [8.188275, 1.91974, 16.859735], [9.400227, 3.318324, 15.327166], [8.184882, 1.920332, 13.621581], [5.764706, 4.018901, 16.859774], [6.975948, 5.419023, 15.326222], [5.763671, 4.019959, 13.619171], [5.157912, 0.87027, 16.859084], [6.369667, 2.26992, 15.32647], [5.15906, 0.870763, 13.617826], [2.733959, 2.968086, 16.859904], [3.94588, 4.368282, 15.326172], [2.733542, 2.965357, 13.621015], [6.370351, 7.168179, 16.859746], [3.34057, 1.218942, 15.326249], [6.371077, 7.169039, 13.618627], [11.825306, 6.118189, 16.85984], [0.310055, 0.169949, 15.325539], [11.824832, 6.116319, 13.619165]]}}, "notes_on_the_results": {"warnings": ["One barrier is too near zero for this method to settle the type of alignment."]}, "run_times": ["r²SCAN+rVV10 relaxation of a free sheet in VASP, on 10×10 k-points, 2 runs (3 atoms): 177 to 259 s each on 16 vCPUs (AMD EPYC).", "r²SCAN and HSE06 bands of a free sheet in VASP, on 18×18 k-points, 2 runs (3 atoms): 279 to 328 s each on 16 vCPUs (AMD EPYC, Intel Xeon).", "r²SCAN bands of a free sheet with spin–orbit coupling in VASP, on 36×36 k-points, 2 runs (3 atoms): 400 to 435 s each on 16 vCPUs (AMD EPYC, Intel Xeon).", "r²SCAN+rVV10 search for the stack's spacing in VASP, on 3×3 k-points (42 atoms): 1,560 s on 16 vCPUs (Intel Xeon).", "r²SCAN+rVV10 relaxation of the stack in VASP, on 3×3 k-points (42 atoms): 1,357 s on 16 vCPUs (Intel Xeon).", "r²SCAN+rVV10 energy and dipole of the stack in VASP, on 3×3 k-points (42 atoms): 679 s on 16 vCPUs (Intel Xeon).", "r²SCAN+rVV10 energy and dipole of the stack's lower sheet in VASP, on 3×3 k-points (21 atoms): 378 s on 16 vCPUs (Intel Xeon).", "r²SCAN+rVV10 energy and dipole of the stack's upper sheet in VASP, on 3×3 k-points (21 atoms): 393 s on 16 vCPUs (Intel Xeon)."]}